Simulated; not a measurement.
{"material": "amorphous SiO₂/largely crystalline HfO₂ with an oxide layer of 50% Nb and 50% P", "family": "dipole layers between amorphous silica and largely crystalline hafnia", "design": {"dopant": "P", "codopant": "Nb", "share": 50}, "added_cations_1e14_per_cm2": {"Nb": 3.63, "P": 3.63}, "method": "Learned potentials made this structure. NEP89 quenched the two films, and PET-MAD relaxed them, and then, with every mass set to 25 u, melted the middle of the stack at 5000 K, held it at 3200 K for 4.5 ps, cooled it to 1400 K in 9 ps and then to 100 K, and relaxed it. r²SCAN at 500 eV (PAW, Γ point, dipole correction) then relaxed it for up to 12 steps, towards 0.12 eV/Å. Atoms tagged 0 stayed where the potentials put them, and those tagged 2 moved as one body. The undoped stacks' and crystalline oxides' values were calculated beforehand in the DFT code, with the same PAW files. A threshold shift is the vacuum step of a blank, which is the same stack with a layer of HfO₂, less this stack's. In trials with P alone, no chain of bonds joined the silica to the hafnia in 3 of 16 cells. The shift of such a cell is that of two separate faces with the oxide between them, and not of a bonded gate stack.", "check_against_measurements": "This method missed its check: for six elements, differences between mean shifts were 0.32 V off, where 0.25 was allowed and predicting no change gives 0.44. That supports a large change's direction, and not its size. The other quantities are unchecked. No measured shift was compared for Nb. No measured shift was compared for P.", "limits": "There is no silicon channel, gate metal or fixed charge, and the layer was put at the interface by hand. The potentials have no explicit long-range electrostatics. PET-MAD's energies favour large dipoles more than r²SCAN's do, so it probably exaggerates differences between layers. The slab's free faces can set its gap. The melt's height is fixed by an assumed volume for each oxide, which the added thickness mostly repeats.", "note": "This is one small glass. Its step scatters from glass to glass by 0.6 to 1.2 V, depending on the layer, so only the mean of many is a prediction. A state's shares are as the DFT code divides it among the atoms, and another division would give other shares.", "zero_of_the_shifts": "The blank only adds HfO₂ to HfO₂, which should shift nothing, yet its vacuum step lies 0.26 ± 0.05 V from that of the stack with no layer, for an unknown cause. So the zero of these shifts is unsure by about that much, and those from the blank were mostly more negative than the measured ones.", "threshold_shift_of_all_cells_V": {"mean": -0.368, "standard_error": 0.099, "cells": 125, "mean_from_the_stack_with_no_layer": -0.098}, "r2SCAN": {"vacuum_step_hafnia_less_silica_eV": -0.827, "slab_gap_eV": 3.4, "highest_filled_state_shares": {"O": 0.95, "Si": 0.0, "Hf": 0.04, "P": 0.0, "Nb": 0.0}, "lowest_empty_state_shares": {"O": 0.33, "Si": 0.0, "Hf": 0.03, "P": 0.01, "Nb": 0.63}, "threshold_shift_V": -1.172, "largest_force_left_eV_per_angstrom": 1.662, "dopants": {"Nb": {"effective_coordination_number": 4.44, "oxygen_bond_angstrom": 1.91, "share_of_its_oxygens_on_Si": 0.0, "share_of_its_oxygens_on_Hf": 0.75}, "P": {"effective_coordination_number": 3.92, "oxygen_bond_angstrom": 1.531, "share_of_its_oxygens_on_Si": 0.13, "share_of_its_oxygens_on_Hf": 0.4}}, "Si_O_Si_bridges": 46, "oxygens_on_one_Si": 4, "O_O_bonds": 0}, "HSE06_on_that_structure": {"vacuum_step_hafnia_less_silica_eV": -0.879, "slab_gap_eV": 4.531}, "structure_from_the_learned_potentials": {"cell_angstrom": [10.5, 10.5, 30.0], "elements": "O O O O Si O O Si O O O Si O O Si O O Si O O O O O O O O O O Si O Si O Si O O Si O Si O O O O Si O Si O O Si O O Si Si Si O O Si O O O O O Si Si O Si Si O Si Si Si O O O O O O O O O O O Hf Hf O Hf Hf O O O O O O O O O O O O O Hf O Hf O Hf O O O Hf O O O O Hf O O O O O Hf O Hf O Hf Hf Hf Hf Hf Hf Hf Hf O O O Hf Hf O O Hf O O O Hf O Hf O O P O O Nb Nb O O O O O O P O Nb Nb O O O O O P O O O O P", "tags": "1011110101001111001100110100100110001000100101010101011100000001010010011121111122212121112221212222221212111222111122121121111121221222222211121111111111111111111111111111", "positions_angstrom": [[1.35, 2.004, 9.847], [8.316, 8.392, 5.424], [4.876, 4.504, 12.125], [1.971, 0.532, 11.853], [2.51, 1.832, 10.997], [8.485, 4.943, 12.202], [6.318, 6.711, 5.245], [3.628, 3.938, 13.002], [1.421, 1.264, 5.499], [6.346, 0.721, 10.214], [6.534, 1.057, 5.924], [5.37, 5.598, 5.937], [4.447, 9.404, 10.267], [4.381, 5.148, 9.591], [8.738, 9.072, 11.465], [0.747, 2.443, 14.977], [9.181, 1.003, 5.565], [1.27, 0.757, 8.796], [7.945, 10.301, 12.133], [7.668, 2.409, 11.689], [0.269, 9.429, 5.7], [5.67, 9.144, 5.732], [8.328, 7.625, 12.081], [3.236, 7.43, 9.086], [2.613, 5.385, 7.54], [6.634, 5.973, 10.749], [7.86, 4.992, 8.101], [8.038, 2.604, 7.282], [5.083, 5.626, 10.983], [3.978, 0.631, 5.7], [2.709, 4.539, 6.156], [9.132, 6.24, 9.986], [3.574, 8.083, 10.544], [3.137, 3.019, 6.453], [5.168, 0.045, 7.997], [8.206, 8.943, 8.324], [1.18, 9.886, 9.614], [0.126, 0.5, 6.083], [1.202, 4.577, 5.564], [2.591, 0.856, 7.869], [2.654, 3.151, 11.923], [9.595, 8.329, 7.746], [6.825, 8.054, 6.007], [4.38, 7.014, 11.438], [2.78, 1.459, 6.368], [3.877, 1.437, 10.183], [8.992, 4.563, 5.762], [8.134, 6.235, 11.28], [10.44, 6.802, 5.771], [5.706, 0.892, 12.786], [10.389, 5.257, 6.244], [1.28, 9.688, 11.229], [3.793, 6.082, 8.381], [10.305, 9.356, 11.767], [9.356, 3.7, 10.067], [6.911, 0.974, 11.706], [3.939, 5.173, 5.268], [8.042, 10.459, 7.759], [7.034, 8.044, 7.636], [0.086, 0.824, 7.695], [4.993, 6.322, 7.338], [9.786, 8.22, 6.13], [7.77, 4.099, 6.752], [8.29, 9.001, 9.913], [9.235, 4.966, 8.971], [4.91, 0.299, 9.595], [6.305, 4.276, 6.093], [5.329, 0.082, 6.374], [8.869, 3.479, 11.626], [7.97, 1.132, 6.647], [10.423, 5.112, 7.879], [2.257, 8.424, 11.424], [9.798, 4.359, 14.952], [9.859, 3.552, 20.965], [5.733, 7.062, 24.7], [9.765, 7.486, 17.539], [4.65, 3.571, 21.081], [4.64, 1.959, 19.135], [3.076, 10.155, 17.401], [4.298, 5.725, 15.899], [8.496, 1.811, 22.938], [1.776, 8.808, 24.327], [4.362, 0.059, 23.227], [10.456, 3.746, 17.732], [9.61, 3.561, 23.227], [5.965, 5.232, 20.526], [5.774, 5.306, 22.744], [1.036, 8.894, 16.424], [1.718, 5.691, 15.856], [9.918, 7.19, 21.059], [8.175, 7.057, 24.753], [2.923, 0.059, 24.751], [3.247, 5.309, 22.939], [9.831, 1.674, 19.223], [0.482, 7.061, 24.699], [1.872, 3.526, 20.886], [5.733, 3.558, 24.702], [0.526, 8.807, 22.742], [2.924, 3.558, 24.755], [1.775, 5.308, 24.327], [8.175, 0.058, 24.751], [7.028, 8.808, 24.328], [1.941, 7.001, 21.077], [1.776, 1.806, 24.327], [7.02, 7.187, 20.196], [0.524, 5.309, 22.741], [9.857, 10.432, 21.105], [0.796, 8.698, 20.688], [4.707, 6.96, 21.116], [3.246, 1.81, 22.938], [8.498, 8.808, 22.938], [8.495, 5.31, 22.937], [8.669, 3.492, 19.088], [7.168, 5.155, 18.666], [2.128, 1.775, 19.095], [8.003, 9.091, 18.724], [8.174, 3.56, 24.754], [5.774, 1.801, 22.745], [6.581, 9.383, 17.107], [0.523, 1.8, 22.743], [0.812, 1.779, 20.618], [7.182, 10.424, 20.918], [7.026, 1.807, 24.329], [5.699, 8.861, 20.567], [3.193, 3.541, 19.328], [0.525, 5.323, 20.608], [3.212, 6.794, 19.582], [4.826, 1.115, 14.479], [4.361, 3.56, 23.231], [6.0, 1.857, 20.623], [2.924, 7.058, 24.752], [5.774, 8.806, 22.744], [4.651, 0.15, 21.096], [9.612, 0.06, 23.226], [7.027, 5.308, 24.329], [3.246, 8.809, 22.938], [0.483, 3.561, 24.697], [4.362, 7.061, 23.228], [5.734, 0.06, 24.7], [0.483, 0.059, 24.699], [7.948, 0.366, 16.535], [3.48, 0.243, 19.295], [7.188, 3.588, 20.646], [9.612, 7.059, 23.226], [5.59, 9.928, 18.656], [4.489, 5.255, 19.161], [7.776, 1.828, 16.064], [2.932, 5.25, 13.742], [3.845, 8.684, 19.603], [1.132, 3.896, 16.424], [8.595, 0.145, 19.618], [2.971, 7.585, 14.856], [1.924, 5.255, 19.111], [10.478, 9.564, 18.762], [6.988, 7.437, 17.184], [7.444, 1.62, 19.165], [9.948, 2.905, 12.795], [0.424, 8.45, 17.754], [8.74, 1.992, 14.77], [2.996, 9.347, 15.779], [8.094, 6.817, 18.628], [9.468, 5.463, 19.25], [2.683, 3.43, 17.202], [5.064, 9.725, 15.702], [8.102, 2.894, 17.05], [2.946, 0.179, 14.568], [3.082, 6.034, 15.146], [1.924, 10.415, 20.705], [6.352, 1.924, 15.513], [4.039, 2.864, 14.112], [1.532, 7.844, 18.665], [9.934, 2.998, 14.365]]}, "structure_after_r2SCAN": {"cell_angstrom": [10.5, 10.5, 30.0], "elements": "O O O O Si O O Si O O O Si O O Si O O Si O O O O O O O O O O Si O Si O Si O O Si O Si O O O O Si O Si O O Si O O Si Si Si O O Si O O O O O Si Si O Si Si O Si Si Si O O O O O O O O O O O Hf Hf O Hf Hf O O O O O O O O O O O O O Hf O Hf O Hf O O O Hf O O O O Hf O O O O O Hf O Hf O Hf Hf Hf Hf Hf Hf Hf Hf O O O Hf Hf O O Hf O O O Hf O Hf O O P O O Nb Nb O O O O O O P O Nb Nb O O O O O P O O O O P", "tags": "1011110101001111001100110100100110001000100101010101011100000001010010011121111122212121112221212222221212111222111122121121111121221222222211121111111111111111111111111111", "positions_angstrom": [[1.37, 2.011, 9.827], [8.316, 8.392, 5.424], [4.954, 4.429, 12.084], [1.946, 0.524, 11.806], [2.53, 1.81, 10.972], [8.489, 4.886, 12.185], [6.318, 6.711, 5.245], [3.792, 3.736, 12.97], [1.421, 1.264, 5.499], [6.427, 0.729, 10.09], [6.534, 1.057, 5.924], [5.37, 5.598, 5.937], [4.561, 9.365, 10.285], [4.394, 5.122, 9.563], [8.788, 9.009, 11.447], [0.936, 2.223, 14.599], [9.181, 1.003, 5.565], [1.27, 0.757, 8.796], [8.078, 10.319, 12.039], [7.672, 2.375, 11.653], [0.269, 9.429, 5.7], [5.67, 9.144, 5.732], [8.302, 7.594, 12.094], [3.263, 7.447, 9.069], [2.613, 5.385, 7.54], [6.654, 5.952, 10.734], [7.86, 4.992, 8.101], [8.038, 2.604, 7.282], [5.108, 5.57, 10.958], [3.978, 0.631, 5.7], [2.709, 4.539, 6.156], [9.159, 6.217, 10.006], [3.64, 8.071, 10.53], [3.137, 3.019, 6.453], [5.168, 0.045, 7.997], [8.206, 8.943, 8.324], [1.186, 9.873, 9.589], [0.126, 0.5, 6.083], [1.202, 4.577, 5.564], [2.591, 0.856, 7.869], [2.711, 3.126, 11.887], [9.595, 8.329, 7.746], [6.825, 8.054, 6.007], [4.369, 6.936, 11.414], [2.78, 1.459, 6.368], [3.906, 1.392, 10.182], [8.992, 4.563, 5.762], [8.146, 6.196, 11.289], [10.44, 6.802, 5.771], [5.741, 0.653, 12.554], [10.389, 5.257, 6.244], [1.307, 9.658, 11.198], [3.793, 6.082, 8.381], [10.364, 9.206, 11.736], [9.334, 3.672, 10.008], [6.981, 0.917, 11.59], [3.939, 5.173, 5.268], [8.042, 10.459, 7.759], [7.034, 8.044, 7.636], [0.086, 0.824, 7.695], [4.993, 6.322, 7.338], [9.786, 8.22, 6.13], [7.77, 4.099, 6.752], [8.308, 8.939, 9.907], [9.235, 4.966, 8.971], [4.953, 0.274, 9.595], [6.305, 4.276, 6.093], [5.329, 0.082, 6.374], [8.874, 3.442, 11.565], [7.97, 1.132, 6.647], [10.423, 5.112, 7.879], [2.338, 8.446, 11.41], [9.792, 3.978, 14.854], [10.052, 2.898, 20.385], [5.946, 6.394, 24.095], [9.848, 6.88, 16.881], [4.833, 2.906, 20.483], [4.832, 1.278, 18.555], [3.092, 9.576, 16.96], [3.892, 6.006, 16.283], [8.708, 1.143, 22.333], [1.988, 8.14, 23.722], [4.575, -0.609, 22.622], [10.745, 2.937, 17.446], [9.822, 2.893, 22.622], [6.129, 4.588, 19.925], [5.987, 4.637, 22.139], [1.012, 8.496, 15.855], [1.609, 5.404, 15.654], [10.168, 6.546, 20.471], [8.388, 6.389, 24.148], [3.136, -0.61, 24.146], [3.46, 4.641, 22.334], [9.978, 0.966, 18.677], [0.695, 6.392, 24.094], [2.051, 2.942, 20.271], [5.946, 2.89, 24.097], [0.738, 8.139, 22.137], [3.136, 2.89, 24.15], [1.988, 4.64, 23.722], [8.387, -0.61, 24.146], [7.24, 8.139, 23.723], [2.182, 6.243, 20.225], [1.989, 1.138, 23.722], [7.22, 6.557, 19.55], [0.737, 4.641, 22.136], [10.044, 9.763, 20.532], [1.091, 7.989, 20.096], [4.89, 6.28, 20.443], [3.459, 1.142, 22.333], [8.71, 8.14, 22.333], [8.708, 4.642, 22.332], [8.832, 2.833, 18.596], [7.318, 4.483, 18.05], [2.313, 1.14, 18.54], [8.169, 8.493, 18.012], [8.387, 2.892, 24.149], [5.986, 1.132, 22.14], [6.726, 8.766, 16.53], [0.736, 1.132, 22.138], [0.965, 1.148, 20.029], [7.355, 9.668, 20.305], [7.239, 1.139, 23.724], [5.815, 8.149, 19.982], [3.412, 2.866, 18.779], [0.747, 4.687, 19.957], [3.413, 6.125, 18.6], [4.896, 0.768, 14.256], [4.574, 2.892, 22.626], [6.191, 1.194, 20.041], [3.136, 6.39, 24.147], [5.987, 8.138, 22.139], [4.857, -0.517, 20.519], [9.825, -0.609, 22.62], [7.239, 4.64, 23.724], [3.459, 8.14, 22.332], [0.696, 2.892, 24.092], [4.574, 6.392, 22.623], [5.946, -0.608, 24.095], [0.695, -0.609, 24.094], [8.074, -0.215, 15.905], [3.635, -0.406, 18.825], [7.356, 2.95, 20.101], [9.825, 6.391, 22.62], [5.69, 9.177, 18.074], [4.684, 4.531, 18.535], [7.977, 1.283, 15.588], [3.209, 4.908, 13.954], [3.888, 8.029, 19.084], [1.367, 3.477, 16.199], [8.782, -0.558, 19.065], [2.916, 7.224, 14.414], [2.068, 4.542, 18.307], [10.618, 8.851, 18.27], [7.046, 6.802, 16.551], [7.614, 0.947, 18.628], [10.045, 2.818, 12.554], [0.504, 7.839, 17.135], [8.972, 1.555, 14.342], [3.017, 8.99, 15.294], [8.208, 6.152, 17.957], [9.621, 4.844, 18.654], [3.004, 2.801, 16.57], [5.086, 9.302, 15.234], [8.357, 2.277, 16.616], [2.983, -0.088, 14.214], [2.942, 5.865, 15.136], [2.081, 9.799, 20.18], [6.56, 1.518, 15.096], [4.235, 2.554, 13.928], [1.663, 7.172, 17.885], [10.061, 2.721, 14.131]]}, "run_times": ["melt and quench of 2 cells with the learned potential PET-MAD, 64 runs (172 atoms): 2,159 to 6,848 s each on 4 vCPUs (AMD EPYC, Intel Xeon).", "r²SCAN relaxation, 127 runs (172 atoms): 137 to 785 s each on 16 vCPUs (AMD EPYC, Intel Xeon).", "HSE06 single point, 4 runs (172 atoms): 536 to 922 s each on 16 vCPUs (AMD EPYC, Intel Xeon)."]}